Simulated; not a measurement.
{"formula": "Mn3Ti3Te2O16", "space_group": "Cm", "property": "electric field gradients and quadrupole couplings", "method": {"name": "r²SCAN+U (U = 1.7 eV on Mn and 1.4 eV on Ti)", "program": "dft", "known_error": "In our tests on 74 crystals, none a known magnet or with a U, 83 quadrupole couplings lay typically 10% from the measured ones, but small ones can be far off, and in four salts with nearly degenerate d orbitals Fe's Mössbauer splittings were mostly 1.6 to 3 times too large."}, "notes": ["The gradients are for atoms at rest. Vzz is the tensor's principal value of largest size. A coupling is the size of eQVzz/h, for the isotope's tabulated quadrupole moment Q (Stone, IAEA, INDC(NDS)-0833, 2021). A site's number counts its element's sites in the structure's order.", "Spin–orbit coupling is left out, which can move the gradients at and beside Te. In our tests it moved some heavy elements' by next to nothing, and Bi's in Bi₂Se₃ by over half.", "The gradients are those of the magnetic state, whose order, uneven filling of the orbitals or slight distortion can give a site a gradient or an asymmetry that the structure's symmetry forbids. Where it makes a site's atoms differ, the largest is given. An NQR line leaves out the hyperfine field of that order, which would split it.", "The remaining notes are on the crystal's structure and ground state.", "In our tests on oxides, the gap in r²SCAN with a U missed measured ones by 0.5 eV on average, and was about as often too wide as too narrow.", "r²SCAN+U can choose the wrong magnetic order, or give one to a crystal that really has none."], "caution": "Some of these results are doubtful; see the notes after them.", "values": {"sites": {"Mn1": {"Vzz_1e21_V_per_m2": -4.16, "asymmetry": 0.39, "Vzz_axis": "at 26° to its shortest bond (to O)", "isotope": "55Mn", "quadrupole_coupling_size_MHz": 33.2, "highest_NQR_line_MHz": 9.68}, "Mn2": {"Vzz_1e21_V_per_m2": 3.49, "asymmetry": 0.32, "isotope": "55Mn", "quadrupole_coupling_size_MHz": 27.9, "highest_NQR_line_MHz": 8.2}, "Ti1": {"Vzz_1e21_V_per_m2": -3.5, "asymmetry": 0.73, "isotope": "49Ti", "quadrupole_coupling_size_MHz": 20.9, "highest_NQR_line_MHz": 4.22}, "Ti2": {"Vzz_1e21_V_per_m2": -9.24, "asymmetry": 0.49, "isotope": "49Ti", "quadrupole_coupling_size_MHz": 55.2, "highest_NQR_line_MHz": 11.5}, "Te1": {"Vzz_1e21_V_per_m2": 12.1, "asymmetry": 0.55}, "Te2": {"Vzz_1e21_V_per_m2": 6.08, "asymmetry": 0.39}, "O1": {"Vzz_1e21_V_per_m2": 10.8, "asymmetry": 0.86, "isotope": "17O", "quadrupole_coupling_size_MHz": 6.69, "highest_NQR_line_MHz": 1.81}, "O2": {"Vzz_1e21_V_per_m2": -3.66, "asymmetry": 0.87, "isotope": "17O", "quadrupole_coupling_size_MHz": 2.27, "highest_NQR_line_MHz": 0.613}, "O3": {"Vzz_1e21_V_per_m2": 0.95, "asymmetry": 0.6, "isotope": "17O", "quadrupole_coupling_size_MHz": 0.59, "highest_NQR_line_MHz": 0.167}, "O4": {"Vzz_1e21_V_per_m2": 10.1, "asymmetry": 0.48, "isotope": "17O", "quadrupole_coupling_size_MHz": 6.24, "highest_NQR_line_MHz": 1.8}, "O5": {"Vzz_1e21_V_per_m2": -5.11, "asymmetry": 0.49, "isotope": "17O", "quadrupole_coupling_size_MHz": 3.17, "highest_NQR_line_MHz": 0.911}, "O6": {"Vzz_1e21_V_per_m2": 7.77, "asymmetry": 0.76, "isotope": "17O", "quadrupole_coupling_size_MHz": 4.81, "highest_NQR_line_MHz": 1.32}, "O7": {"Vzz_1e21_V_per_m2": 7.68, "asymmetry": 0.42, "isotope": "17O", "quadrupole_coupling_size_MHz": 4.75, "highest_NQR_line_MHz": 1.38}, "O8": {"Vzz_1e21_V_per_m2": -1.97, "asymmetry": 0.96, "isotope": "17O", "quadrupole_coupling_size_MHz": 1.22, "highest_NQR_line_MHz": 0.325}, "O9": {"Vzz_1e21_V_per_m2": 11.9, "asymmetry": 0.27, "isotope": "17O", "quadrupole_coupling_size_MHz": 7.37, "highest_NQR_line_MHz": 2.18}, "O10": {"Vzz_1e21_V_per_m2": 11.7, "asymmetry": 0.43, "isotope": "17O", "quadrupole_coupling_size_MHz": 7.25, "highest_NQR_line_MHz": 2.1}, "O11": {"Vzz_1e21_V_per_m2": 9.19, "asymmetry": 0.37, "isotope": "17O", "quadrupole_coupling_size_MHz": 5.69, "highest_NQR_line_MHz": 1.66}, "O12": {"Vzz_1e21_V_per_m2": 9.05, "asymmetry": 0.21, "isotope": "17O", "quadrupole_coupling_size_MHz": 5.6, "highest_NQR_line_MHz": 1.67}}}, "structure": {"cell": {"a": 10.708, "b": 5.922, "c": 9.16, "beta": 92.87}, "sites": [["Mn", "2a", 0, 0, 0], ["Mn", "4b", 0.0776, 0.2544, 0.4951], ["Ti", "2a", 0.3291, 0, 0.5078], ["Ti", "4b", 0.2554, 0.2511, -0.0019], ["Te", "2a", 0.5016, 0, 0.7784], ["Te", "2a", 0.835, 0, 0.2799], ["O", "2a", -0.0052, 0, 0.3863], ["O", "2a", 0.1651, 0, 0.5818], ["O", "2a", 0.1813, 0, 0.0856], ["O", "2a", 0.3525, 0, 0.9006], ["O", "2a", 0.4906, 0, 0.4034], ["O", "2a", 0.6328, 0, 0.6325], ["O", "2a", 0.6935, 0, 0.1349], ["O", "2a", 0.8156, 0, 0.8937], ["O", "4b", 0.0848, 0.2693, 0.8887], ["O", "4b", 0.2649, 0.2675, 0.3955], ["O", "4b", 0.3941, 0.2787, 0.1442], ["O", "4b", 0.4166, 0.2104, 0.646]], "relaxed_in": "r²SCAN+U (U = 1.7 eV on Mn and 1.4 eV on Ti)", "starting_structure": "a calculated one from the Materials Project"}, "ground_state": {"method": "r²SCAN+U", "program": "dft", "energy_above_hull_meV_per_atom": 110, "magnetic_order": "ferrimagnetic", "kind_of_order_is_decided_in_this_method": false}, "notes_on_the_results": {"notes": ["By Löwdin's projections, Mn1's d orbitals hold 5.22 electrons, and dxy + dx²−y² − (dxz + dyz)/2 − dz² is −0.04, with z along the axis of Vzz; Mn2's d orbitals hold 5.02 electrons, and dxy + dx²−y² − (dxz + dyz)/2 − dz² is +0.21, with z along the axis of Vzz. These counts move charge from anions to cations, so they compare only between sites with like neighbours, and to about 0.03 electron. A positive imbalance makes Vzz more positive, but uneven p orbitals, which aren't counted, often outweigh it.", "Where the asymmetry is near 1, Vzz's sign and axis say little.", "The remaining notes are on the crystal's structure and ground state.", "The magnetic order is undecided, since most of the net moment is that of Mn spins, alone or in chains or layers, on which the other spins' couplings largely cancel, and no order was obtained that differs only in that these alternate.", "The electrons with a U may settle in several states, and this is the lowest that a search found in this cell."]}, "run_times": {"this_property": ["r²SCAN+U single point with electric field gradients (24 atoms, 128 k-points, spin-polarised): 94 s on 16 vCPUs (AMD EPYC).", "r²SCAN+U single point (24 atoms, 128 k-points, spin-polarised): 1.9 min on 16 vCPUs (AMD EPYC).", "Together these used 55 vCPU-minutes."]}}